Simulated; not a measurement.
{"formula": "CdIn2O4", "space_group": "Fd-3m", "property": "band gap under pressure", "method": {"name": "r²SCAN, from cells of slightly less and more volume with the shape and atoms relaxed, at 0 K", "program": "dft", "known_error": "In our tests of r²SCAN on nine mostly stiff crystals without moments, the gap's dE/d ln V was on average 1.0 eV from the measured one and its dE/dP 7 meV per GPa, though a soft crystal's error per GPa can be many times that."}, "notes": ["The remaining notes are on the crystal's structure and ground state.", "The gap of an oxide of Zn, Cd, In or tetravalent Sn in r²SCAN is often half the real one."], "values": {"gap_slope_with_pressure_meV_per_GPa": 28.7, "gap_slope_with_log_volume_eV": -4.23, "least_direct_gap_slope_with_log_volume_eV": -4.11, "hydrostatic_bulk_modulus_GPa": 148}, "structure": {"origin_choice": 2, "cell": {"a": 9.201}, "sites": [["Cd", "8a", 0.125, 0.125, 0.125], ["In", "16d", 0.5, 0.5, 0.5], ["O", "32e", 0.2631, 0.2631, 0.2631]], "relaxed_in": "r²SCAN", "starting_structure": "a measured one from the Crystallography Open Database"}, "ground_state": {"method": "r²SCAN", "program": "dft", "energy_above_hull_meV_per_atom": 0, "band_gap_eV": 1.57, "magnetic_order": "none"}, "notes_on_the_results": {"notes": ["With 2% less and more volume (steps of 0.02 in ln V), and the shape and atoms relaxed, the pressure changes by +3.09 and −2.82 GPa, which is a bulk modulus of 148 GPa.", "The r²SCAN gap changes by +85 meV when squeezed and by −85 meV when stretched, so dE/d ln V is −4.23 eV and dE/dP is 28.7 meV per GPa.", "The least direct gap changes by +82 meV when squeezed and by −82 meV when stretched, so its dE/d ln V is −4.11 eV and its dE/dP is 27.8 meV per GPa."]}, "run_times": {"this_property": ["r²SCAN relaxation in a fixed cell, 3 runs (14 atoms, 6×6×6 k-mesh): from 9 s (1 step) to 14 s (3 steps) on 4 vCPUs (AMD EPYC), summing to 37 s.", "r²SCAN single point with band energies, 3 runs (14 atoms, 4×4×4 k-mesh, bands at 22 k-points): 9 to 10 s each on 4 vCPUs (AMD EPYC), summing to 29 s.", "Together these used 4.4 vCPU-minutes."]}}